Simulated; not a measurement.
{"formula": "RhGa2Ge", "space_group": "Cmcm", "property": "orbital make-up of the electronic states", "method": {"name": "r²SCAN, with Löwdin's projections of the states", "program": "our DFT code", "known_error": "In our tests on 61 crystals, our DFT code and VASP agreed within 0.05 eV on a centre and 1 point on a share nine times in ten, but another choice of orbitals often changes a share by 10 to 60% of itself, and typically moves a centre by 0.1 eV, or by 0.3 for an early metal's d and 0.7 for a metal's p."}, "notes": ["Our DFT code projects the states on free atoms' orbitals, made orthogonal by Löwdin's method, and our own script averages over energy, so counts and shares are approximate.", "A shell's centre is the mean energy of the middle 80% of its filled states, over all its element's atoms, and its marks are the means around their 10% and 90% points. Its count includes its share of the bonds, so a formally empty shell has one too.", "Energies are from the Fermi level, and states are counted down to −12 eV, or −17 for Ga 4s, Ga 4p, Ge 4s and Ge 4p. A shell may have gaps between its marks, so its centre is a mean and needn't be a level. Weight in a distant band can pull a mark far out, and the centre too.", "Densities of states are of both spins, and are converged to about 5%, except beside narrow peaks and in dips. Those at the Fermi level are averaged over about 0.1 eV, so beside a steep edge they take in its tail.", "The rest of the states lies in shells that aren't named, such as most elements' outer s, or in no orbital, as between the atoms. Most metals' empty p shells aren't projected on, so their neighbours' counts and shares take in part of that weight."], "values": {"filled_shells": {"Rh 4d": {"electrons_per_atom": 8.3, "centre_eV": -3.32, "lower_mark_eV": -5.6, "upper_mark_eV": -1.4}, "Ga 4s": {"electrons_per_atom": 1.1, "centre_eV": -6.69, "lower_mark_eV": -10.5, "upper_mark_eV": -2.3}, "Ga 4p": {"electrons_per_atom": 2.1, "centre_eV": -4.3, "lower_mark_eV": -9.9, "upper_mark_eV": -0.8}, "Ge 4s": {"electrons_per_atom": 1.5, "centre_eV": -8.4, "lower_mark_eV": -11.3, "upper_mark_eV": -2.2}, "Ge 4p": {"electrons_per_atom": 2.3, "centre_eV": -4.21, "lower_mark_eV": -8.4, "upper_mark_eV": -1.1}}, "states_at_the_fermi_level_per_eV_per_atom": 0.2, "mean_states_per_eV_per_atom_in_ranges_from_the_fermi_level": {"−1.5 to 0 eV": 0.39, "−0.3 to 0 eV": 0.26, "0 to 0.3 eV": 0.2, "0 to 1.5 eV": 0.39}, "shares_at_the_fermi_level_percent": {"Ga 4p": 35, "Ge 4p": 24, "Rh 4d": 24, "Ga 4s": 8, "Ge 4s": 5, "the rest": 5}, "states_at_the_fermi_level_per_eV_per_atom_of_its_element": {"Rh 4d": 0.19, "Ga 4s": 0.03, "Ga 4p": 0.14, "Ge 4s": 0.036, "Ge 4p": 0.19}}, "structure": {"cell": {"a": 3.447, "b": 8.682, "c": 8.591}, "sites": [["Rh", "4c", 0, 0.2211, 0.25], ["Ga", "8f", 0, 0.3629, 0.5382], ["Ge", "4c", 0, 0.9305, 0.25]], "relaxed_in": "r²SCAN", "starting_structure": "a calculated one from the Alexandria database"}, "ground_state": {"method": "r²SCAN", "program": "our DFT code", "energy_above_hull_meV_per_atom": 138, "magnetic_order": "none"}, "notes_on_the_results": {"notes": ["Within 1.5 eV of the Fermi level the density of states, per eV and atom and averaged over about 0.1 eV, is highest (0.66) at −1.40 eV. It stays above half of that from −1.88 to −0.48 eV, which reaches beyond those 1.5 eV. Within 1.5 eV of the Fermi level it is lowest (0.19) at +0.10 eV."]}, "run_times": {"this_property": ["Our DFT code, r²SCAN single point with density of states (8 atoms, 484 k-points, 3,200-point k-mesh for the density of states): 20 s on 16 vCPUs (AMD EPYC)."]}}